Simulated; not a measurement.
{"formula": "Ge3TeSe2", "space_group": "P3m1", "property": "dielectric response", "method": {"name": "r²SCAN perturbation theory for the field, and r²SCAN+rVV10 finite displacements for the vibrations, at 0 K", "program": "dft", "known_error": "In our tests against measurements, in r²SCAN, electronic permittivities of main-group and closed-shell compounds were typically 4% too high (65 crystals), and static ones over 40 were from 6 to 130% too high, the largest worst (8, mostly measured at room temperature)."}, "notes": ["In our tests on crystals that have gaps under 1.5 eV and no Pb or Bi, the electronic permittivity was up to 40% off.", "The indices and the reflectance, at normal incidence, hold well below the gap and above the vibrations, and the polarisability is by Clausius and Mossotti's relation. A single permittivity is a mean over directions, and the single index and the reflectance follow from the mean electronic permittivity. The principal indices are listed lowest first, and the birefringence is their spread.", "Tensors have x along a and y in the plane of a and b, and a Born tensor is that of the atom at its site's listed position, with a row for each direction of the field. An element's sites are numbered in the structure's order.", "The listed frequencies are harmonic, at Γ and transverse, with each degenerate set given once. Stability away from Γ wasn't calculated.", "The static permittivity is for a cell that keeps its shape, so it leaves out any part from a piezoelectric strain.", "The values leave out spin–orbit coupling.", "The remaining notes are on the crystal's structure and ground state.", "Without spin–orbit coupling, a narrow gap in r²SCAN+rVV10 of a compound of Sb, Te, Hg or Tl can be too wide as well as too narrow.", "With spin–orbit coupling a gap in r²SCAN+rVV10 is usually too narrow, so it needn't be nearer the real one than the gap without."], "caution": "Some of these results are doubtful; see the notes after them.", "structure": {"cell": {"a": 4.007, "c": 10.456}, "sites": [["Ge", "1a", 0, 0, 0], ["Ge", "1b", "1/3", "2/3", 0.323], ["Ge", "1c", "2/3", "1/3", 0.6801], ["Te", "1a", 0, 0, 0.4702], ["Se", "1b", "1/3", "2/3", 0.8038], ["Se", "1c", "2/3", "1/3", 0.1246]], "relaxed_in": "r²SCAN+rVV10", "starting_structure": "a calculated one from the Open Quantum Materials Database"}, "values": {"static_permittivity": 76.5, "electronic_permittivity": 29.0, "ionic_permittivity": 47.5, "refractive_index": 5.38, "principal_refractive_indices": [5.063, 5.538, 5.538], "birefringence": 0.475, "reflectance_below_the_gap": 0.472, "electronic_polarisability_Å3_per_formula_unit": 31.4, "static_permittivity_tensor": [[97.4, 0, 0], [0, 97.4, 0], [0, 0, 34.6]], "electronic_permittivity_tensor": [[30.7, 0, 0], [0, 30.7, 0], [0, 0, 25.6]], "born_charges_e": [{"site": "Ge1", "mean": 4.34, "tensor": [[5.07, 0, 0], [0, 5.07, 0], [0, 0, 2.89]]}, {"site": "Ge2", "mean": 4.06, "tensor": [[4.41, 0, 0], [0, 4.41, 0], [0, 0, 3.36]]}, {"site": "Ge3", "mean": 4.56, "tensor": [[5.46, 0, 0], [0, 5.46, 0], [0, 0, 2.77]]}, {"site": "Te", "mean": -3.79, "tensor": [[-4.22, 0, 0], [0, -4.22, 0], [0, 0, -2.93]]}, {"site": "Se1", "mean": -4.62, "tensor": [[-5.45, 0, 0], [0, -5.45, 0], [0, 0, -2.96]]}, {"site": "Se2", "mean": -4.56, "tensor": [[-5.27, 0, 0], [0, -5.27, 0], [0, 0, -3.13]]}], "infrared_active_frequencies_cm-1": [56, 62, 78, 89, 99, 152, 154, 161, 202, 203], "permittivity_that_each_adds": [0.67, 0.34, 0.04, 0.0, 43.5, 0.0, 0.01, 2.94, 0.0, 0.0], "other_optical_frequencies_cm-1": [], "highest_polar_longitudinal_frequency_cm-1": 204}, "ground_state": {"method": "r²SCAN+rVV10", "program": "dft", "energy_above_hull_meV_per_atom": 55, "magnetic_order": "none"}, "notes_on_the_results": {"notes": ["The least direct gap is only 0.63 eV in r²SCAN, whose gaps are usually too narrow, so the electronic permittivity and the figures that follow from it may be too large. In our tests r²SCAN's ε∞ was 7% above measurement in GaAs, but 29% in Cu₂O, whose band edge has d states.", "Of the 47.5 that the ions add to the mean permittivity, 43.5 comes from the vibration at 99 cm⁻¹ (kinetic energy 52% Ge and 43% Se). The lowest vibration that adds 0.1 or more is at 56 cm⁻¹ (56% Ge, 26% Te and 18% Se), and adds 0.67. The polar vibrations' mean frequency, weighted by what each adds and taken over inverse squares, is 99 cm⁻¹.", "The lowest optical vibration's kinetic energy is 56% Ge, 26% Te and 18% Se, and the highest one's 59% Ge and 41% Se."]}, "run_times": {"this_property": ["r²SCAN+rVV10 finite-difference Γ-point phonons with their ground state (6 atoms, 243 k-points): 37 s on 16 vCPUs (AMD EPYC).", "r²SCAN DFPT permittivity and Born charges with their ground state (6 atoms, 243 k-points, 1,125-point k-mesh for the density and further k-points of its own for the field's response): 4.5 min on 4 vCPUs (AMD EPYC).", "Together these used 28 vCPU-minutes."]}}